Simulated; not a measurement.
{"formula": "Cs2UI5Cl", "space_group": "I4mm", "property": "band gap", "method": {"name": "HSE06, without phonons or spin–orbit coupling", "program": "dft", "known_error": "We have no test on such magnets, and in our tests on four magnetic dioxides of actinides HSE06 missed the measured gap by 0.3 eV on average."}, "notes": ["Whether the gap is direct is judged in the zone of the magnetic cell, which is twice as large as the crystal's primitive cell and folds its bands.", "Spin–orbit coupling, which is left out, splits a partly filled f shell, and may change this gap markedly.", "The remaining notes are on the crystal's structure and ground state.", "The ground state's moments on uranium are the spins alone, without the orbital moments that spin–orbit coupling brings. The real moments on uranium, and their order, may be quite different, or they may vanish.", "r²SCAN+U can choose the wrong magnetic order, or give one to a crystal that really has none."], "caution": "The crystal's structure or ground state is in some doubt; see the notes after the results.", "values": {"band_gap_eV": 2.72, "gap_type": "direct", "least_direct_gap_eV": 2.72, "band_gap_with_spin_orbit_eV": null, "sizes_of_the_largest_moments_within_atomic_spheres_μB": {"U": 1.88}}, "structure": {"cell": {"a": 8.584, "c": 11.525}, "sites": [["Cs", "4b", 0, 0.5, 0], ["U", "2a", 0, 0, 0.2454], ["I", "2a", 0, 0, 0.5054], ["I", "8c", 0.2502, 0.2502, 0.2508], ["Cl", "2a", 0, 0, 0.0218]], "relaxed_in": "r²SCAN+U (U = 1 eV on uranium)", "starting_structure": "a calculated one from the Alexandria database"}, "ground_state": {"method": "r²SCAN+U", "program": "dft", "energy_above_hull_meV_per_atom": 5, "band_gap_eV": 1.63, "band_gap_with_spin_orbit_eV": 1.44, "magnetic_order": "antiferromagnetic", "kind_of_order_is_decided_in_this_method": false}, "notes_on_the_results": {"notes": ["HSE06 was started in more than one way, since it can stay in whichever state of an open shell it begins with.", "The run that is given began from the ground state's own filling of the orbitals, with a U on the d or f orbitals in its semilocal first stage alone.", "It ends 9.8 meV per atom below the state that HSE06 reaches from r²SCAN+U's moments alone, on the same structure.", "HSE06 with spin–orbit coupling isn't set up here for magnets. The change that the coupling makes in r²SCAN+U would leave a gap of 2.54 eV, but what it does to this partly filled shell there needn't hold in HSE06.", "The remaining notes are on the crystal's structure and ground state.", "The magnetic order is undecided, since the lowest states are too close to rank with confidence. The spins lie 8.3 Å or more apart and hardly couple, so they would be paramagnetic at all but the lowest temperatures.", "An order of the f orbitals strains the crystal by up to 0.8%, which is averaged out in the structure that is given."]}, "run_times": {"this_property": ["HSE06 single point with band energies, 2 runs (18 atoms, 8 k-points, bands at 5 k-points, spin-polarised): 10 to 13 min each on 32 vCPUs (Intel Xeon).", "HSE06 single point with band energies (18 atoms, 8 k-points, bands at 5 k-points, spin-polarised): 9.7 min on 60 vCPUs (Intel Xeon).", "PBEsol+U single point, 3 runs (18 atoms, 4 k-points, spin-polarised): 43 s to 7.0 min each on 4 vCPUs (Intel Xeon), summing to 8.7 min.", "PBEsol+U search for the lowest filling of the orbitals (18 atoms, 4 k-points, spin-polarised, light settings): 11 min on 4 vCPUs (Intel Xeon).", "Together these used 23 vCPU-hours."]}}